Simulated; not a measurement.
{"formula": "MgTiPtCu", "space_group": "F-43m", "property": "optical response and colour of a metal", "method": {"name": "r²SCAN", "program": "dft", "known_error": "In our tests on 21 metals, its reflectance near 633 nm missed the measured one by 4 percentage points in the median, but by 19 to 28 in copper, TiN and AuAl₂, and in an earlier test by 38 in VN."}, "notes": ["The spectrum is that of independent particles, without local fields or spin–orbit coupling. The free electrons' damping isn't calculated, but taken as 0.1 eV. The transitions between bands are smeared by 0.1 eV, and their lifetimes, which would smooth peaks and dips, are left out.", "A reflectance is a flat surface's at normal incidence, and the colour is that of its mirror reflection in daylight. They and ε are means over polarisations. The film is free-standing and has that mean ε, and the sunlight is AM1.5G. The sphere is far smaller than the wavelength, and a value for a range is a mean over photon energy. The dip is the lowest clear local minimum from 390 to 750 nm, and its place is only rough.", "r²SCAN puts the filled d bands of Cu too high, so any transitions from them begin too low, in a true metal by some tenths of an eV.", "The lowest plasmon is taken as the first energy at which ε₁ rises through zero with an ε₂ under 2, or under 5 if that zero is sharp. The strongest peak of energy loss can lie far higher. Over 8 eV ε₁ often grazes zero, so the plasmon can be many eV wide, and another zero could have counted. Its energy hasn't been tested against measurement."], "values": {"unscreened_plasma_energy_of_free_electrons_eV": 4.09, "lowest_plasmon_eV": 13.56, "interband_onset_eV": null, "reflectance_percent": {"450 nm": 35, "550 nm": 58, "633 nm": 55, "650 nm": 56}, "permittivity_at_633_nm": {"ε1": -2.8, "ε2": 18}, "dip_in_reflectance": {"wavelength_nm": 440, "reflectance_percent": 34}, "interband_ε2": {"0.5 eV": 42, "0.75 eV": 31, "1 eV": 39, "1.25 eV": 33, "1.5 eV": 27, "2 eV": 18, "3 eV": 11, "5 eV": 7.3}, "plasmonic_quality_−ε1/ε2_at_633_nm": 0.15, "colour_CIELAB": {"L*": 79, "a*": -7, "b*": 19, "C*": 20}, "sunlight_absorbed_by_an_opaque_piece_percent": 43, "daylight_through_a_10_nm_film_percent": 28, "absorption_of_a_small_sphere_in_water_um2_per_um3": {"400 to 700 nm": 19, "700 to 1350 nm": 5.0}, "mean_interband_ε2_from_800_to_2500_nm": 34}, "structure": {"cell": {"a": 6.215}, "sites": [["Mg", "4a", 0, 0, 0], ["Ti", "4b", 0.5, 0.5, 0.5], ["Pt", "4c", 0.25, 0.25, 0.25], ["Cu", "4d", 0.75, 0.75, 0.75]], "relaxed_in": "r²SCAN", "starting_structure": "a calculated one from the Alexandria database"}, "ground_state": {"method": "r²SCAN", "program": "dft", "energy_above_hull_meV_per_atom": 32, "magnetic_order": "none"}, "notes_on_the_results": {"notes": ["The mean ε₁ first rises through zero at 0.84 eV, but with an ε₂ of 31 that is too damped to count as a plasmon. The lowest zero that is sharp, or has little loss, is the plasmon at 13.56 eV.", "Up to 8 eV, the mean ε₂ of the transitions between bands has local peaks of 14 at 3.3 eV, 14 at 4.2 eV and 16 at 5.5 eV. It is already over 1 at 0.3 eV, the lowest energy that is looked at, so no onset is given. A clear window, in which it stays under 1 just above the plasmon, is looked for only where the plasmon lies under 5 eV.", "Between 0.5 and 5 eV, a small sphere of it in water absorbs with its most prominent peak at 4.79 eV, where its cross-section for each volume is 60 μm² per μm³ and ε is −0.74 + 7.5i. The sphere's plasmon needs ε₁ near −3.5 and a small ε₂."]}, "run_times": {"this_property": ["r²SCAN single point with independent-particle optics (4 atoms, 1,024 k-points, 60 bands, k·p interpolation between the k-points): 21 s on 4 vCPUs (AMD EPYC)."]}}